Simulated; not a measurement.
{"formula": "TaAu3Zn2", "space_group": "P4/mmm", "property": "orbital make-up of the electronic states", "method": {"name": "r²SCAN, with Löwdin's projections of the states", "program": "our DFT code", "known_error": "In our tests on 61 crystals, our DFT code and VASP agreed within 0.05 eV on a centre and 1 point on a share nine times in ten, but another choice of orbitals often changes a share by 10 to 60% of itself, and typically moves a centre by 0.1 eV, or by 0.3 for an early metal's d and 0.7 for a metal's p."}, "notes": ["Our DFT code projects the states on free atoms' orbitals, made orthogonal by Löwdin's method, and our own script averages over energy, so counts and shares are approximate.", "A shell's centre is the mean energy of the middle 80% of its filled states, over all its element's atoms, and its marks are the means around their 10% and 90% points. Its count includes its share of the bonds, so a formally empty shell has one too.", "In our tests against measurement (in arXiv:1505.05245 and arXiv:2007.11150), r²SCAN put the d states of Zn and Cd 1.6 to 3.2 eV too high.", "Energies are from the Fermi level, and states are counted down to −12 eV, or −17 for Ta 5d and Zn 3d. A shell may have gaps between its marks, so its centre is a mean and needn't be a level. Weight in a distant band can pull a mark far out, and the centre too.", "Densities of states are of both spins, and are converged to about 5%, except beside narrow peaks and in dips. Those at the Fermi level are averaged over about 0.1 eV, so beside a steep edge they take in its tail.", "These states are calculated without spin–orbit coupling, which would split Au 5d and Ta 5d."], "caution": "Some of these results are doubtful; see the notes after them.", "structure": {"cell": {"a": 2.976, "c": 10.98}, "sites": [["Ta", "1a", 0, 0, 0], ["Au", "1d", 0.5, 0.5, 0.5], ["Au", "2h", 0.5, 0.5, 0.1779], ["Zn", "2g", 0, 0, 0.3393]], "relaxed_in": "r²SCAN", "starting_structure": "a calculated one from the Alexandria database"}, "values": {"filled_shells": {"Ta 5d": {"electrons_per_atom": 4.1, "centre_eV": -2.5, "lower_mark_eV": -6.3, "upper_mark_eV": -0.4}, "Au 5d": {"electrons_per_atom": 9.7, "centre_eV": -5.26, "lower_mark_eV": -7.1, "upper_mark_eV": -3.6}, "Zn 3d": {"electrons_per_atom": 10.0, "centre_eV": -7.86, "lower_mark_eV": -8.3, "upper_mark_eV": -6.7}}, "states_at_the_fermi_level_per_eV_per_atom": 0.34, "mean_states_per_eV_per_atom_in_ranges_from_the_fermi_level": {"−1.5 to 0 eV": 0.48, "−0.3 to 0 eV": 0.36, "0 to 0.3 eV": 0.34, "0 to 1.5 eV": 0.32}, "shares_at_the_fermi_level_percent": {"Ta 5d": 42, "Au 5d": 12, "the rest": 45}, "states_at_the_fermi_level_per_eV_per_atom_of_its_element": {"Ta 5d": 0.86, "Au 5d": 0.082, "Zn 3d": 0.005}}, "ground_state": {"method": "r²SCAN", "program": "our DFT code", "energy_above_hull_meV_per_atom": 36, "magnetic_order": "none"}, "notes_on_the_results": {"notes": ["Within 1.5 eV of the Fermi level the density of states, per eV and atom and averaged over about 0.1 eV, is highest (0.55) at −1.15 eV. It stays above half of that from −2.38 to +1.08 eV, which reaches beyond those 1.5 eV. Within 1.5 eV of the Fermi level it is lowest (0.22) at +1.25 eV.", "The rest of the states lies in shells that aren't named, such as most elements' outer s, or in no orbital, as between the atoms. At the Fermi level it is so large that the named shells are a poor description. Most metals' empty p shells aren't projected on, so their neighbours' counts and shares take in part of that weight."]}, "run_times": {"this_property": ["Our DFT code, r²SCAN single point with density of states (6 atoms, 576 k-points, 2,904-point k-mesh for the density of states): 34 s on 4 vCPUs (AMD EPYC)."]}}